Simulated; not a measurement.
{"formula": "Y3SbO3", "space_group": "C2/m", "property": "lattice thermal conductivity", "of": {"temperature_K": 300}, "method": {"name": "the phonons' Boltzmann equation with three-phonon, four-phonon and isotope scattering, and wave-like tunnelling between branches, on forces from r²SCAN", "program": "The DFT code, phono3py 4.13 and FourPhonon 1.3, with our own scripts for the force constants", "known_error": "In our test of r²SCAN near 300 K on 7 crystals with such strongly damped phonons, it was typically a factor of 1.4 from the measured value, and mostly too low."}, "notes": ["The crystal is taken as perfectly ordered, and any mixing of its elements on one kind of site, as in a solid solution, would usually lower the conductivity, and greatly if their masses differ widely.", "The conductivity is a mean over directions, for the perfect lattice as it is at 0 K, whether or not that survives to this temperature.", "The force constants were fitted to the forces in 100 randomly displaced supercells, with Born charges found by perturbation theory with r²SCAN.", "The strongest bonds set the cubic forces' share, which says little of a loosely held atom.", "The carriers' medians are weighted by the heat that each mode carries, and that of the free path needn't be the product of the other two. These medians follow whichever modes still carry the heat, so more scattering can raise them.", "The carriers' speed along a direction is only its part that way, and the figures that name no direction are of the mean.", "Branches are counted from the lowest at each wavevector.", "The phonons' mesh has 650 wavevectors, and a listed mode's share of the heat is that of all its equivalent wavevectors together. The modes nearest Γ also stand for the longer waves that the mesh misses, so their shares, and those of the lowest frequencies, depend on the mesh.", "Tunnelling between branches is in the conductivity, and is left out of the shares of the heat and of the medians.", "An element's sites are numbered in the order in which the structure lists them.", "Wavevectors q are in the reciprocal axes of the conventional cell.", "The values leave out spin–orbit coupling."], "caution": "Some of these results are doubtful; see the notes after them.", "values": {"conductivity_W_per_m_K": 2.3, "conductivity_by_axis_W_per_m_K": {"a": 2.2, "b": 3.2, "c": 1.8}, "principal_conductivities_W_per_m_K": [1.6, 2.2, 3.2], "isotopically_pure_conductivity_W_per_m_K": 2.4, "conductivity_in_100_nm_grains_W_per_m_K": 1.8, "conductivity_by_axis_within_one_100_nm_grain_W_per_m_K": {"a": 1.6, "b": 2.5, "c": 1.3}, "frequency_below_which_heat_is_carried_in_100_nm_grains_cm-1": {"50%": 65, "90%": 219}, "percent_of_heat_by_the_lowest_three_branches_in_100_nm_grains": 53, "lattice_thermal_diffusivity_mm2_per_s": 1.2, "isochoric_heat_capacity_MJ_per_m3_K": 1.93, "heat_carriers": {"median_free_path_nm": 20, "median_speed_km_per_s": 2.7, "median_lifetime_ps": 7.4, "percent_of_heat_capacity_that_carries_half_the_heat": 0.74}, "heat_carriers_along_the_best_direction": {"median_speed_km_per_s": 2.0, "median_lifetime_ps": 5.2, "percent_of_heat_capacity_that_carries_half_the_heat": 0.77}, "heat_carriers_along_the_worst_direction": {"median_speed_km_per_s": 1.6, "median_lifetime_ps": 7.7, "percent_of_heat_capacity_that_carries_half_the_heat": 0.39}, "frequency_below_which_heat_is_carried_cm-1": {"50%": 51, "90%": 198}, "percent_of_heat_by_frequency_cm-1": {"0 to 50": 44, "50 to 100": 29, "100 to 150": 12, "150 to 200": 5, "200 to 250": 4, "250 to 300": 1, "over 300": 4}, "percent_of_heat_by_branch": {"1": 21, "2": 21, "3": 22, "4": 3, "5": 4, "6": 2, "7 to 42": 27}, "modes_that_carry_the_most_heat": [{"branch": 3, "at": "q = (0, 1/13, 0)", "equivalent_wavevectors": 2, "frequency_cm-1": 39, "speed_km_per_s": 5.8, "lifetime_ps": 25, "percent_of_heat": 4.2}, {"branch": 1, "at": "q = (1/5, 1/13, −1/5)", "equivalent_wavevectors": 4, "frequency_cm-1": 26, "speed_km_per_s": 2.8, "lifetime_ps": 67, "percent_of_heat": 4.0}, {"branch": 3, "at": "q = (1/5, 1/13, 0)", "equivalent_wavevectors": 4, "frequency_cm-1": 50, "speed_km_per_s": 5.5, "lifetime_ps": 14, "percent_of_heat": 3.1}, {"branch": 3, "at": "q = (1/5, 0, −1/5)", "equivalent_wavevectors": 2, "frequency_cm-1": 34, "speed_km_per_s": 5.2, "lifetime_ps": 26, "percent_of_heat": 2.9}, {"branch": 3, "at": "q = (1/5, 1/13, −1/5)", "equivalent_wavevectors": 4, "frequency_cm-1": 51, "speed_km_per_s": 5.2, "lifetime_ps": 11, "percent_of_heat": 2.2}, {"branch": 3, "at": "q = (0, 1/13, 1/5)", "equivalent_wavevectors": 4, "frequency_cm-1": 51, "speed_km_per_s": 5.0, "lifetime_ps": 10, "percent_of_heat": 1.9}, {"branch": 1, "at": "q = (2/5, 1/13, −1/5)", "equivalent_wavevectors": 4, "frequency_cm-1": 35, "speed_km_per_s": 2.8, "lifetime_ps": 38, "percent_of_heat": 1.8}, {"branch": 3, "at": "q = (1/5, 0, 0)", "equivalent_wavevectors": 2, "frequency_cm-1": 32, "speed_km_per_s": 5.4, "lifetime_ps": 15, "percent_of_heat": 1.7}], "heat_capacity_weighted_anharmonic_linewidth_percent_of_frequency": 4.2, "cubic_forces_at_classical_thermal_displacements_percent_of_harmonic": 16, "four_phonon_percent_of_heat_carrying_phonons_scattering": 14, "tunnelling_percent_of_conductivity": 13}, "structure": {"cell": {"a": 13.067, "b": 3.856, "c": 11.702, "beta": 118.43}, "sites": [["Y", "4i", 0.1204, 0, 0.4419], ["Y", "4i", 0.1285, 0, 0.9009], ["Y", "4i", 0.3431, 0, 0.793], ["Sb", "4i", 0.3813, 0, 0.3189], ["O", "4i", 0.0629, 0, 0.1924], ["O", "4i", 0.3108, 0, 0.5913], ["O", "4i", 0.3363, 0, 0.9851]], "relaxed_in": "r²SCAN", "starting_structure": "a guess, made by putting other elements into another crystal's structure, and relaxing or resizing it with learned potentials"}, "ground_state": {"method": "r²SCAN", "program": "dft", "energy_above_hull_meV_per_atom": 39, "magnetic_order": "none"}, "notes_on_the_results": {"notes": ["The direction of the lowest principal value lies 2° from the normal to a and b.", "The conductivity would be 18% higher without four-phonon scattering, and unchanged in the relaxation-time approximation.", "Our own correction for the longest sound waves, which phono3py's mesh samples poorly, gives 13% of the conductivity.", "The grains' walls are taken to scatter every phonon. The conductivity in grains includes 0.30 W/(m K) of tunnelling, which was calculated again with the walls' scattering added to the modes' widths. The values by axis within one grain include tunnelling.", "Tunnelling isn't calculated again for the mean values without four-phonon scattering and with one isotope of each element, but is held at 0.30 W/(m K).", "By the fitted force constants, the lowest optical mode at Γ is 65 cm⁻¹, moving the atoms mostly along a, with 61% of its kinetic energy on Y (32% on Y3 and 26% on Y2) and 34% on Sb; and the lowest mode of the waves that double the cell, at q = (0, 0, 1/2), is 39 cm⁻¹, moving the atoms mostly along b, with 52% of its kinetic energy on Y (32% on Y2 and 18% on Y3) and 39% on Sb. Under 40 cm⁻¹ the fit can be off by tens of cm⁻¹, and can hide a weak instability. A mode can be low because its atoms are heavy, so these shares needn't show which atom is held most loosely.", "At 300 K its phonons are strongly damped. Heat then also shifts their frequencies, which is left out, and can change the value by a third or more.", "A separate calculation of its harmonic spectrum, by frozen waves, found no imaginary mode at its own wavevectors.", "The remaining notes are on the crystal's structure and ground state.", "At its size, the gap in r²SCAN is typically 20 to 40% too narrow, by our tests, and can be under half the real one."]}, "run_times": {"this_property": ["Drawing of randomly displaced supercells: 1 s on 4 vCPUs (AMD EPYC).", "r²SCAN single point, 92 runs: from 7 s (56 atoms, 5 k-points) to 44 s (70 atoms, 24 k-points) on 16 vCPUs (AMD EPYC), summing to 24 min.", "r²SCAN single point, 12 runs (42 atoms, 2×2×2 k-mesh): 20 to 29 s each on 4 vCPUs (AMD EPYC), summing to 4.9 min.", "r²SCAN DFPT permittivity and Born charges with their ground state (14 atoms, 108 k-points, 432-point k-mesh for the density and further k-points of its own for the field's response): 2.8 min on 16 vCPUs (AMD EPYC).", "phono3py and FourPhonon, phonon Boltzmann transport with three-phonon scattering and randomly sampled four-phonon processes, after a fit of force constants to given forces (14 atoms, 650 three-phonon q-points): 8.8 min on 16 vCPUs (Intel Xeon).", "Together these used 9.9 vCPU-hours."]}}